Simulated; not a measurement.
{"formula": "Rb3CeY3Se8", "space_group": "R-3m", "property": "orbital make-up of the electronic states", "method": {"name": "r²SCAN+rVV10, with Löwdin's projections of the states", "program": "our DFT code", "known_error": "In our tests on 61 crystals, our DFT code and VASP agreed within 0.05 eV on a centre and 1 point on a share nine times in ten, but another choice of orbitals often changes a share by 10 to 60% of itself, and typically moves a centre by 0.1 eV, or by 0.3 for an early metal's d and 0.7 for a metal's p."}, "notes": ["Our DFT code projects the states on free atoms' orbitals, made orthogonal by Löwdin's method, and our own script averages over energy, so counts and shares are approximate.", "A shell's centre is the mean energy of the middle 80% of its filled states, over all its element's atoms, and its marks are the means around their 10% and 90% points. Its count includes its share of the bonds, so a formally empty shell has one too.", "Energies are from the valence-band top, and states are counted down to −12 eV, or −17 for Rb 4p, Ce 5d, Y 4d and Se 4p. A shell may have gaps between its marks, so its centre is a mean and needn't be a level. Weight in a distant band can pull a mark far out, and the centre too.", "The shares of the highest filled and the lowest empty state are means over any states that are degenerate with them. Those within 0.3 eV can differ, since a flatter band nearby can outweigh that state.", "The rest of the states lies in shells that aren't named, such as most elements' outer s, or in no orbital, as between the atoms. Most metals' empty p shells aren't projected on, so their neighbours' counts and shares take in part of that weight.", "The d shells of Ce and Y are wide enough to take in part of the neighbours' states, so their weight in the filled states can be too high.", "These states are calculated without spin–orbit coupling, which would split Ce 4f, Rb 4p and Se 4p.", "The remaining notes are on the crystal's structure and ground state.", "r²SCAN leaves the 4f electron of trivalent Ce at the Fermi level, which can make an insulator a metal. A partly filled 4f shell has several states in r²SCAN, and a calculation can end in one that is up to 0.1 eV per atom above the lowest."], "caution": "The crystal's structure or ground state is in some doubt; see the notes after the results.", "values": {"filled_shells": {"Rb 4p": {"electrons_per_atom": 6.0, "centre_eV": -10.28, "lower_mark_eV": -10.7, "upper_mark_eV": -10.1}, "Ce 5d": {"electrons_per_atom": 2.1, "centre_eV": null, "lower_mark_eV": null, "upper_mark_eV": -1.1}, "Ce 4f": {"electrons_per_atom": 1.0, "centre_eV": -0.54, "lower_mark_eV": -1.4, "upper_mark_eV": -0.2}, "Y 4d": {"electrons_per_atom": 1.7, "centre_eV": null, "lower_mark_eV": null, "upper_mark_eV": -1.0}, "Se 4p": {"electrons_per_atom": 4.8, "centre_eV": -1.34, "lower_mark_eV": -2.4, "upper_mark_eV": -0.4}}, "shares_within_0.3_eV_of_the_valence_band_top_percent": {"Se 4p": 84, "Ce 4f": 11, "Y 4d": 2, "Ce 5d": 1, "the rest": 2}, "shares_within_0.3_eV_of_the_conduction_band_bottom_percent": {"Ce 4f": 96, "Se 4p": 2, "Y 4d": 1, "the rest": 1}, "shares_of_the_highest_filled_state_percent": {"Se 4p": 83, "Ce 4f": 15, "the rest": 1}, "shares_of_the_lowest_empty_state_percent": {"Ce 4f": 100}}, "structure": {"cell": {"a": 8.345, "c": 23.984}, "sites": [["Rb", "9d", 0.5, 0, 0.5], ["Ce", "3a", 0, 0, 0], ["Y", "9e", 0.5, 0, 0], ["Se", "6c", 0, 0, 0.2679], ["Se", "18h", 0.1664, 0.8336, 0.065]], "relaxed_in": "r²SCAN+rVV10", "starting_structure": "a calculated one from the Alexandria database"}, "ground_state": {"method": "r²SCAN+rVV10", "program": "our DFT code", "energy_above_hull_meV_per_atom": 26, "magnetic_order": "none"}, "notes_on_the_results": {"notes": ["Part of Ce 5d lies far down, among the s bands, which pull its lower mark down to −11.1 eV, and can pull its centre too, which comes out at −2.70 eV, so neither is given as a value.", "Part of Y 4d lies far down, among the s bands, which pull its lower mark down to −10.3 eV, and can pull its centre too, which comes out at −2.37 eV, so neither is given as a value.", "The highest energy at which Rb 4p holds most of the states is −9.93 eV, and the next band begins 6.85 eV above that.", "The remaining notes are on the crystal's structure and ground state.", "At its size, the gap in r²SCAN+rVV10 is typically 20 to 40% too narrow, by our tests, and can be under half the real one.", "Its Ce comes out tetravalent, with no moment, which is doubtful in a compound without N, O, F or Cl: in our tests Ce was trivalent in all 30 such compounds that had a gap and a measured structure, though most of their formulas ask for that. So the real crystal, if it exists, may have moments on Ce, and then a narrower gap or none, whatever the method's usual error."]}, "run_times": {"this_property": ["Our DFT code, r²SCAN+rVV10 single point with density of states (15 atoms, 4×4×4 k-mesh, 8×8×8 k-mesh for the density of states): 23 s on 16 vCPUs (AMD EPYC)."]}}